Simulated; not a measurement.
{"formula": "Ti3Pd2In2", "space_group": "R-3m", "property": "plasma frequency and Fermi velocity", "method": {"name": "r²SCAN", "program": "The DFT code and BoltzTraP2 26.3.1", "known_error": "In our tests on 28 metals, its plasma frequencies missed the measured ones by 13% in the median and were mostly too high, most of all in the magnets Fe and FeSn, at 1.7 and 2.6 times the measured."}, "notes": ["BoltzTraP2 interpolated the bands from 1175 irreducible k-points. The sums over the Fermi surface are at 300 K, without spin–orbit coupling. The plasma frequency is Drude's, unscreened. All electrons are taken to have one mean free path λ, which isn't calculated. Correlations that make electrons heavier are left out.", "These are the figures of the magnetic order that is given, and can change much with that order.", "The remaining notes are on the crystal's structure and ground state.", "r²SCAN can give a metal moments that are too large, or that the real one lacks, and can choose the wrong order."], "caution": "The crystal's structure or ground state is in some doubt; see the notes after the results.", "structure": {"cell": {"a": 4.61, "c": 19.97}, "sites": [["Ti", "3a", 0, 0, 0], ["Ti", "6c", 0, 0, 0.1447], ["Pd", "6c", 0, 0, 0.277], ["In", "6c", 0, 0, 0.4198]], "relaxed_in": "r²SCAN", "starting_structure": "a calculated one from the Alexandria database"}, "values": {"plasma_frequency_eV": 2.34, "rms_fermi_velocity_1e5_m_per_s": 2.95, "resistivity_times_mean_free_path_1e-16_ohm_m2": 29.3, "lowest_plasma_frequency_eV": 2.27, "highest_plasma_frequency_eV": 2.47, "resistivity_times_mean_free_path_along_best_axis_1e-16_ohm_m2": 27.7, "resistivity_times_mean_free_path_along_worst_axis_1e-16_ohm_m2": 30.1, "spin_polarisation_of_current_percent": 6}, "ground_state": {"method": "r²SCAN", "program": "dft", "energy_above_hull_meV_per_atom": 16, "magnetic_order": "ferromagnetic", "kind_of_order_is_decided_in_this_method": false}, "notes_on_the_results": {"notes": ["The plasma frequency is 2.27 eV in the ab plane and 2.47 along c, with a root mean square of 2.34.", "The resistivity times λ is 30.1 × 10⁻¹⁶ Ω m² in the ab plane and 27.7 along c, with a harmonic mean of 29.3.", "The mean plasma frequency is 1.70 eV for the majority spin and 1.60 eV for the minority spin, which add in squares. In these sums the two spins have 0.31 and 0.11 states per eV and atom, with root-mean-square velocities of 2.52 and 3.89 × 10⁵ m/s. With one relaxation time, the current's spin polarisation is 6%, in favour of the majority spin.", "The remaining notes are on the crystal's structure and ground state.", "The magnetic order is undecided, since the lowest states are too close to rank with confidence."]}, "run_times": {"this_property": ["r²SCAN single point with band energies, 8 runs (7 atoms, 864 k-points, spin-polarised): from 13 s (bands at 80 k-points) to 23 s (bands at 512 k-points) on 16 vCPUs (AMD EPYC), summing to 2.6 min.", "BoltzTraP2, band interpolation and Boltzmann transport, 4 runs (7 atoms, 9 bands): from 4 s (80 irreducible k-points) to 9 s (1,175 irreducible k-points) on 4 vCPUs (AMD EPYC), summing to 22 s.", "Together these used 43 vCPU-minutes."]}}